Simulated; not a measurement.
{"formula": "FrInPb", "space_group": "P4/nmm", "property": "band gap", "method": {"name": "HSE06, without phonons or spin–orbit coupling", "program": "dft", "known_error": "In our tests HSE06 closed several narrow gaps, of up to 0.3 eV, and an optical one of 0.75 eV. A zero can also be false where the real crystal has a lower symmetry."}, "notes": ["The remaining notes are on the crystal's structure and ground state.", "Nearly all the compounds of Fr from which the hull is built are copies of like elements' compounds, so a missing competing phase is likelier than usual."], "values": {"band_gap_eV": 0.0, "band_gap_with_spin_orbit_eV": null}, "structure": {"origin_choice": 2, "cell": {"a": 5.091, "c": 9.629}, "sites": [["Fr", "2c", 0.25, 0.25, 0.3409], ["In", "2a", 0.75, 0.25, 0], ["Pb", "2c", 0.25, 0.25, 0.8116]], "relaxed_in": "r²SCAN", "starting_structure": "a guess, made by putting other elements into another crystal's structure, with its cell estimated from like compounds, by learned potentials and a fit to DFT's volumes"}, "ground_state": {"method": "r²SCAN", "program": "dft", "energy_above_hull_meV_per_atom": 14, "band_gap_eV": 0.0, "band_gap_with_spin_orbit_eV": 0.0, "magnetic_order": "none"}, "notes_on_the_results": {"notes": ["HSE06 with spin–orbit coupling wasn't run, since so plain a metal would have no gap with it either.", "The remaining notes are on the crystal's structure and ground state.", "Spin–orbit coupling takes the ground state's density of states at the Fermi level from 0.27 to 0.14 per eV per atom."]}, "run_times": {"this_property": ["HSE06 single point with band energies (6 atoms, 64 k-points, bands at 5 k-points): 19 s on 16 vCPUs (Intel Xeon)."]}}